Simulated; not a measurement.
{"formula": "CsTmZnTe3", "space_group": "Cmcm", "property": "the band gap in LAK, TASK, mTASK or HLE17, semilocal stand-ins for a hybrid", "method": {"name": "a meta-GGA made for gaps, starting from the crystal as relaxed in r²SCAN+rVV10", "program": "VASP 6.6.1", "settings": {"functional": "LAK"}, "run_in": "LAK", "in_general": "Each meta-GGA is self-consistent on the ground state's structure and magnetic order, without spin–orbit coupling. In our tests against measured gaps, mean errors for s–p semiconductors and wide-gap insulators were: TASK +0.1 and −0.5 eV, mTASK +0.4 and +0.5, LAK −0.2 and −2.4, HLE17 −0.3 and −1.7, and r²SCAN −0.6 and −2.5. All were low for oxides with empty d shells, and TASK averaged −0.7 in oxides and fluorides. VASP gives the levels, and our own scripts find the band edges. Any check in GPAW calls Libxc through a wrapper of our own for LAK and HLE17, and makes some of its PAW files afresh.", "caveats": ["Our PAW files hold the 4f electrons of Tm in the core, as those of a trivalent ion, so its 4f moments and levels are left out unless a method treats that shell by name."]}, "values": {"band_gap_in_LAK_in_eV": 1.82, "excess_of_the_least_direct_gap_over_the_band_gap_in_LAK_in_eV": 0.01}, "structure": {"cell": {"a": 4.346, "b": 16.742, "c": 11.509}, "sites": [["Cs", "4c", 0, 0.2549, 0.25], ["Tm", "4a", 0, 0, 0], ["Zn", "4c", 0, 0.5401, 0.25], ["Te", "4c", 0, 0.9419, 0.25], ["Te", "8f", 0, 0.3784, 0.5547]], "relaxed_in": "r²SCAN+rVV10", "starting_structure": "a measured one from the Crystallography Open Database"}, "notes_on_the_results": {"notes": ["Band gap in LAK, by VASP, on the structure that r²SCAN+rVV10 gave: 1.82 eV, indirect, from Γ to the zone-boundary point k = (0, 1, 0). The least direct gap is 1.83 eV, at Γ. Here k is in the reciprocal axes of the conventional cell.", "Band gap in r²SCAN+rVV10 itself, by our DFT code in the ground state: 1.72 eV, direct, at Γ."]}, "run_times": {"this_calculation": ["VASP, LAK ground state and band-edge search (12 atoms, 24 k-points): 4.0 min on 16 vCPUs (Intel Xeon)."]}}